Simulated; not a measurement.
{"material": "4 layers of BN, stacked as Ab Bc Cb Ac", "series": ["4 layers of BN: the stacking changes"], "method": "Plane-wave PAW DFT in VASP, with static nuclei and a dipole correction, for a free-standing stack. It's relaxed in r²SCAN+rVV10 at 550 eV and 15×15 k-points, and again in each of rev-vdW-DF2, optB86b-vdW and LDA, on that method's own lattice. The lattice is the lone layer's. HSE06-D3(BJ) gives single points on the r²SCAN+rVV10 structures, at 450 eV and 12×12 k-points. Levels are generalised Kohn–Sham ones, on the mesh and the lines of symmetry, or for HSE06 on its mesh and at the main method's edges and valleys. Spin–orbit coupling is left out unless it's named, and starts with spin were tried in r²SCAN+rVV10. Each layer's type of structure is assumed, and it may never have been made in that form. The stacking is chosen, and keeps its threefold symmetry. It needn't be the lowest. The FFT grids are set by hand, so that compared runs share them, and VASP warns wherever one is under its accurate size.", "definitions": "A stacking's letters are its planes' sites from the bottom, with capitals for the anions and a space between layers. Two layers are parallel if the sites run the same way from the first plane of each to its second. The binding energy is against the layers alone on the same lattice, per area of one interface, and a spacing is between the facing planes of atoms. The potential's step is the electrostatic potential in the vacuum above less that below, and so is positive where the dipole points up. An electron's vacuum level is that much higher below than above. The polarisation is the dipole per area, which is ε₀ times the step. The moved electrons are those that cross the middle of a gap as the layers are put together.", "known_errors": ["Against measurements, r²SCAN+rVV10's mean absolute error, as a share of their mean, is 16% for the steps of BN's and four dichalcogenides' parallel stacks of 2 to 6 layers (chiefly Wang et al., arXiv:2108.07659, and Cao et al., arXiv:2407.20303; 14 values, mostly too low; 18% in changes between like cases, with 13 of 16 the right way; mark met); 0.3% for hexagonal layers' lattice constants, against their bulk crystals' (11 values, mostly too high; 2.2% in changes between like cases, with 53 of 53 the right way; mark met); 1.6% for the distances between layers' middles, against their bulk crystals' (13 values, mostly too high; 3.4% in changes between like cases, with 67 of 67 the right way; mark met). The marks are our own, and were set beforehand.", "r²SCAN+rVV10's steps are 10% off measured ones in bilayers and 20% in thicker stacks, for BN and dichalcogenides. It puts MoS₂'s above those of WS₂, MoSe₂ and WSe₂, where the one study of all four puts it lowest.", "The LDA has no long-range dispersion. Its binding energies in an early sample of bilayers differ from r²SCAN+rVV10's by 34% (144 cases, mostly below, and 50% at worst).", "Band edges and gaps weren't checked against measurements. These methods' gaps, HSE06's included, are usually under a free layer's quasiparticle gap."], "layers": [{"layer": "BN", "structure": "a flat honeycomb", "r²SCAN+rVV10": {"own_lattice_constant_A": 2.498, "strain_percent": 0.0, "size_of_its_own_step_V": 0.0}}], "each_layer_against_the_one_below": ["parallel", "antiparallel", "parallel"], "lattice_constant_A": {"r²SCAN+rVV10": 2.498, "rev-vdW-DF2": 2.509, "optB86b-vdW": 2.51, "LDA": 2.489}, "binding_energy_meV_per_A2": {"r²SCAN+rVV10": 21.16, "LDA": 10.17}, "spacings_from_the_bottom_A": {"r²SCAN+rVV10": [3.279, 3.279, 3.279], "rev-vdW-DF2": [3.274, 3.28, 3.274], "optB86b-vdW": [3.259, 3.268, 3.259], "LDA": [3.228, 3.26, 3.228]}, "potential's_step_mV": {"r²SCAN+rVV10": 0.0, "rev-vdW-DF2": 0.0, "optB86b-vdW": 0.0, "LDA": 0.0, "HSE06-D3(BJ)": 0.0}, "methods_agree_on_its_sign": "too small to tell", "polarisation_pC_per_m": {"r²SCAN+rVV10": 0.0, "rev-vdW-DF2": 0.0, "optB86b-vdW": 0.0, "LDA": 0.0, "HSE06-D3(BJ)": 0.0}, "rise_of_the_mean_potential_at_the_atoms_from_each_layer_to_the_next_mV": {"r²SCAN+rVV10": [141.6, 0.0, -141.6], "rev-vdW-DF2": [160.6, 0.0, -160.6], "rev-vdW-DF2 with spin–orbit coupling": [160.6, 0.0, -160.6], "optB86b-vdW": [161.0, 0.0, -161.0], "LDA": [161.1, 0.0, -161.1], "HSE06": [132.8, 0.0, -132.8]}, "electrons_moved_up_across_each_gap_1e12_per_cm2": {"r²SCAN+rVV10": [-3.28, 0.0, 3.28]}, "gap_eV": {"r²SCAN+rVV10": 4.752, "rev-vdW-DF2": 4.118, "rev-vdW-DF2 with spin–orbit coupling": 4.118, "optB86b-vdW": 4.128, "LDA": 3.985, "HSE06": 5.489}, "valence_and_conduction_edges_against_the_vacuum_above_eV": {"r²SCAN+rVV10": [-6.093, -1.341], "rev-vdW-DF2": [-6.038, -1.92], "rev-vdW-DF2 with spin–orbit coupling": [-6.038, -1.92], "optB86b-vdW": [-6.007, -1.879], "LDA": [-6.136, -2.151], "HSE06": [-6.624, -1.135]}, "their_places": {"r²SCAN+rVV10": ["K, with 50%, 0%, 0% and 50% on the layers from the bottom", "M, with 10%, 40%, 40% and 10% on the layers from the bottom"], "rev-vdW-DF2 with spin–orbit coupling": ["K, with 50%, 0%, 0% and 50% on the layers from the bottom", "M, with 9%, 41%, 41% and 9% on the layers from the bottom"], "HSE06": ["K, with 50%, 0%, 0% and 50% on the layers from the bottom", "M, with 10%, 40%, 40% and 10% on the layers from the bottom"]}, "r²SCAN+rVV10_structure": {"cell_A": [[2.1632, -1.2489, 0.0], [2.1632, 1.2489, 0.0], [0.0, 0.0, 24.0]], "fractional_positions": {"N": "0.0000 0.0000 0.2950; 0.3333 0.3333 0.4317; 0.6667 0.6667 0.5683; 0.0000 0.0000 0.7050", "B": "0.3333 0.3333 0.2951; 0.6667 0.6667 0.4317; 0.3333 0.3333 0.5683; 0.6667 0.6667 0.7049"}}, "run_times": ["r²SCAN+rVV10 relaxation in VASP, 3 runs (2 atoms): 38 to 69 s each on 8 vCPUs (AMD EPYC).", "r²SCAN+rVV10 relaxation in VASP (8 atoms): 216 s on 16 vCPUs (AMD EPYC).", "r²SCAN+rVV10 single point and bands in VASP (8 atoms): 107 s on 32 vCPUs (AMD EPYC).", "rev-vdW-DF2 relaxation in VASP, 3 runs (2 to 8 atoms): 31 to 709 s each on 8 vCPUs (AMD EPYC).", "rev-vdW-DF2 single point and bands in VASP (8 atoms): 116 s on 16 vCPUs (AMD EPYC).", "rev-vdW-DF2 single point and bands with spin–orbit coupling in VASP (8 atoms): 276 s on 32 vCPUs (AMD EPYC).", "optB86b-vdW relaxation in VASP, 3 runs (2 to 8 atoms): 43 to 384 s each on 8 vCPUs (AMD EPYC, Intel Xeon).", "optB86b-vdW single point and bands in VASP (8 atoms): 90 s on 16 vCPUs (AMD EPYC).", "LDA relaxation in VASP, 3 runs (2 to 8 atoms): 16 to 169 s each on 8 vCPUs (AMD EPYC, Intel Xeon).", "LDA single point and bands in VASP (8 atoms): 43 s on 16 vCPUs (AMD EPYC).", "r²SCAN+rVV10 single points with spin in VASP (8 atoms): 373 s on 16 vCPUs (AMD EPYC).", "r²SCAN+rVV10 single points of the layers, together and alone, in VASP (8 atoms): 287 s on 16 vCPUs (AMD EPYC).", "HSE06-D3(BJ) single point in VASP (8 atoms): 209 s on 32 vCPUs (AMD EPYC)."]}